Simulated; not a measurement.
{"guest": "I", "face": "Ni(111)", "about": "I in place of Ni, from the face inwards. That bears on whether it gathers at the face of a growing film of Ni, or is buried in it.", "method": "Plane-wave PAW DFT in VASP 6.6.1, with its usual datasets at 450 eV. rev-vdW-DF2 made the structures, from the proposals of the learned potential PET-MAD. RPBE, BEEF-vdW and r²SCAN+rVV10 are single points on those, with all lengths scaled to each one's own lattice. The face is an ideal one, in a small cell with no other defect, and energies are electronic unless they say otherwise. The slab is Ni54, 10.1 Å thick with its lowest 18 atoms held, in a cell of 0.48 nm² by 23.6 Å. Its k-mesh is 3×3 for structures and 5×5 for energies, which are extrapolated from a Gaussian smearing of 0.2 eV, and have a dipole correction. The slab is a ferromagnet in every run, and rev-vdW-DF2's nonlocal term has its form for spin. Against rev-vdW-DF2's, lengths are +1.8% in RPBE, +1.2% in BEEF-vdW, -0.6% in r²SCAN+rVV10. The guest is counted from HI less ½ H2, in the gas, and the atom that it replaces from ferromagnetic solid Ni.", "search": "One Ni atom was replaced in each of 3 of its planes. At each site, PET-MAD relaxed 32 starts up to 1.5 Å off the site, and DFT the lowest one or two that stayed within 2.4 Å of it and left the other atoms on theirs. Any structure in which whole planes of the film had slid was set aside, even if lower, since these values are for the unfaulted film. The guest may be lower between the atoms, on top of the face, or where a neighbour has filled the site, none of which is sought here, and nor is any barrier.", "known_errors": ["Our check against measurements, mostly quoted ones, had only lone atoms in pure metals, with no halogen and only two on a lattice site. It added the interstitials' zero-point energies. For the deepest H's energy against the enthalpy of solution in the bulk, in 14 cases (H), rev-vdW-DF2 was off by a mean 0.11 eV (24% of their mean size), and by 21% in the changes between them, which met our mark. The first figure is 42% in RPBE, 52% in BEEF-vdW and 23% in r²SCAN+rVV10. For the face's state against the deepest, beside the enthalpy of segregation, in 15 cases (C, S, Si and H), rev-vdW-DF2 was off by a mean 0.29 eV (23% of their mean size), and by 56% in the changes between them, which missed our mark. The first figure is 25% in RPBE, 25% in BEEF-vdW and 30% in r²SCAN+rVV10. Those on a lattice site were off by 0.70 eV (50%) and 0.75 eV (79%), against measurements that we had marked beforehand as weak.", "In random samples, the differences between a case's states and tops moved by a mean 0.01 eV (1% of their mean size) and at most 0.10 eV, in 174 cases, with two more k-points each way in rev-vdW-DF2. Lone atoms' formation energies then moved by a mean 0.01 eV (1% of their mean size) and at most 0.14 eV, in 171 cases. The Bader charges' grid wasn't tested.", "Our DFT code, a second code with its own datasets, differed on the energies between states and tops by a mean 0.02 eV (1% of their mean size) and at most 0.14 eV, in 122 cases, and in r²SCAN+rVV10 by a mean 0.02 eV (1% of their mean size) and at most 0.15 eV, in 122 cases. It didn't repeat the formation energies.", "On lattice sites, a larger slab moved those differences in rev-vdW-DF2 by a mean 0.11 eV (13% of their mean size) and at most 0.53 eV, in 18 cases, and the formation energies by a mean 0.09 eV (5% of their mean size) and at most 0.59 eV, in 20 cases.", "Between the atoms, a larger slab moved those differences in rev-vdW-DF2 by a mean 0.08 eV (4% of their mean size) and at most 0.37 eV, in 9 cases, and the formation energies by a mean 0.05 eV (4% of their mean size) and at most 0.20 eV, in 9 cases.", "With three times the starts, on the same potential, 1 of 119 states and 1 of 15 tops were new or over 0.05 eV lower."], "sites": [{"site_under_the_outermost_atoms_Å": 0.0, "the_guest_lies": "beside or over the vacancy, rather than in it", "formation_energy_eV": {"rev-vdW-DF2": -1.37, "RPBE": -0.64, "BEEF-vdW": -1.05, "r²SCAN+rVV10": -1.25, "range": "0.73 eV, 68% of their mean size", "signs": "agree"}, "energy_over_that_at_4.0_Å_eV": {"rev-vdW-DF2": -3.54, "RPBE": -3.43, "BEEF-vdW": -3.39, "r²SCAN+rVV10": -3.94, "range": "0.55 eV, 15% of their mean size", "signs": "agree"}, "in_rev-vdW-DF2": {"move_off_the_site_Å": 1.28, "height_over_the_clean_face's_outermost_atoms_Å": 1.28, "nearest_neighbours_Å": {"Ni": [2.78, 2.78, 2.79, 2.79, 2.79, 2.79]}, "bader_charge_e": -0.14, "largest_move_of_a_film_atom_Å": 0.02, "change_of_the_cell's_moment_μB": -0.8, "it_and_its_neighbours_Å": "I 0.00 0.00 1.28; Ni 2.47 0.01 0.01; Ni 1.23 -2.14 0.01; Ni -1.24 -2.14 0.01; Ni 1.23 2.15 0.01; Ni -1.25 2.15 0.01; Ni -2.48 0.01 0.01"}}, {"site_under_the_outermost_atoms_Å": 2.0, "the_guest_lies": "in the site", "formation_energy_eV": {"rev-vdW-DF2": 2.2, "RPBE": 2.84, "BEEF-vdW": 2.4, "r²SCAN+rVV10": 2.84, "range": "0.64 eV, 25% of their mean size", "signs": "agree"}, "energy_over_that_at_4.0_Å_eV": {"rev-vdW-DF2": 0.03, "RPBE": 0.06, "BEEF-vdW": 0.05, "r²SCAN+rVV10": 0.16, "range": "0.13 eV, of values near zero", "signs": "too near zero to tell"}, "in_rev-vdW-DF2": {"move_off_the_site_Å": 0.14, "height_over_the_clean_face's_outermost_atoms_Å": -1.86, "nearest_neighbours_Å": {"Ni": [2.53, 2.53, 2.53, 2.53, 2.53, 2.53, 2.56, 2.56, 2.56, 2.63, 2.63, 2.63]}, "bader_charge_e": 0.16, "largest_move_of_a_film_atom_Å": 0.24, "change_of_the_cell's_moment_μB": -3.0, "it_and_its_neighbours_Å": "I 0.00 0.00 -1.86; Ni 1.26 2.19 -1.94; Ni 2.53 0.00 -1.94; Ni -1.26 2.19 -1.94; Ni 1.26 -2.19 -1.94; Ni -2.53 0.00 -1.94; Ni -1.26 -2.19 -1.94; Ni 0.00 1.48 0.23; Ni -1.28 -0.74 0.23; Ni 1.28 -0.74 0.23; Ni 1.26 0.73 -4.05; Ni 0.00 -1.46 -4.05; Ni -1.27 0.73 -4.05"}}, {"site_under_the_outermost_atoms_Å": 4.0, "the_guest_lies": "in the site", "formation_energy_eV": {"rev-vdW-DF2": 2.17, "RPBE": 2.78, "BEEF-vdW": 2.35, "r²SCAN+rVV10": 2.69, "range": "0.61 eV, 24% of their mean size", "signs": "agree"}, "in_rev-vdW-DF2": {"move_off_the_site_Å": 0.08, "height_over_the_clean_face's_outermost_atoms_Å": -3.93, "nearest_neighbours_Å": {"Ni": [2.53, 2.53, 2.53, 2.53, 2.53, 2.53, 2.58, 2.58, 2.58, 2.59, 2.59, 2.59]}, "bader_charge_e": 0.11, "largest_move_of_a_film_atom_Å": 0.2, "change_of_the_cell's_moment_μB": -2.6, "it_and_its_neighbours_Å": "I 0.00 0.00 -3.93; Ni -1.27 -2.19 -3.94; Ni -2.53 0.00 -3.94; Ni 1.27 -2.19 -3.94; Ni -1.26 2.19 -3.94; Ni 2.53 0.00 -3.94; Ni 1.26 2.19 -3.94; Ni -1.27 -0.73 -1.81; Ni 1.27 -0.73 -1.80; Ni 0.00 1.47 -1.81; Ni 0.00 -1.46 -6.06; Ni -1.27 0.73 -6.06; Ni 1.27 0.73 -6.06"}}], "run_times": ["rev-vdW-DF2 single points on a crystal at several volumes in VASP (1 atoms): 356 s on 16 vCPUs (AMD EPYC).", "RPBE single points on a crystal at several volumes in VASP (1 atoms): 41 s on 16 vCPUs (AMD EPYC).", "BEEF-vdW single points on a crystal at several volumes in VASP (1 atoms): 380 s on 16 vCPUs (AMD EPYC).", "r²SCAN+rVV10 single points on a crystal at several volumes in VASP (1 atoms): 106 s on 16 vCPUs (AMD EPYC).", "a search with the learned potential PET-MAD, 4 runs (54 atoms): 43 to 64 s each on 16 vCPUs (AMD EPYC, Intel Xeon).", "rev-vdW-DF2 relaxation of a slab in VASP, with the learned potential PET-MAD choosing the steps, 5 runs (54 atoms): 1,807 to 2,608 s each on 16 vCPUs (AMD EPYC, Intel Xeon).", "rev-vdW-DF2 single point on a slab in VASP, with Bader's charges by critic2, 4 runs (54 atoms): 1,410 to 4,289 s each on 16 vCPUs (AMD EPYC, Intel Xeon).", "RPBE, BEEF-vdW and r²SCAN+rVV10 single points on a slab in VASP, 4 runs (54 atoms): 12,570 to 20,332 s each on 16 vCPUs (AMD EPYC, Intel Xeon).", "rev-vdW-DF2 relaxation of a molecule, and its single points in four functionals, in VASP, 2 runs (2 atoms): 132 to 291 s each on 16 vCPUs (AMD EPYC, Intel Xeon)."]}